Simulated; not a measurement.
{"formula": "La2Ni16Al", "space_group": "R3m", "property": "Bader charges", "method": {"name": "r²SCAN, with Bader's analysis of the density", "program": "our DFT code", "known_error": "In our tests on over 100 crystals, our DFT code's and VASP's mean charges of an element differed by 0.01 e in the median, and by about 0.3 e at most, in perchlorates, where our DFT code's match a calculation with all the electrons."}, "notes": ["Sites are numbered by element in the order of the structure's list, and are given only where an element's atoms differ by 0.05 e or more.", "A Bader charge is not an oxidation state: in a salt it's usually smaller, and in an alloy it also counts how the atoms share the space.", "Our own script averages the atoms' charges, and gives any maximum of the density on a bond between two like atoms of a non-metal or metalloid to those atoms.", "Electrons between the atoms, as in an electride, count as an atom's unless the density has a maximum there.", "The remaining notes are on the crystal's structure and ground state.", "r²SCAN can give a metal moments that are too large, or that the real one lacks, and can choose the wrong order."], "structure": {"cell": {"a": 8.343, "c": 12.158}, "sites": [["La", "3a", 0, 0, 0], ["La", "3a", 0, 0, 0.3106], ["Ni", "3a", 0, 0, 0.5517], ["Ni", "9b", 0.1629, 0.8371, 0.8276], ["Ni", "9b", 0.1679, 0.8321, 0.4851], ["Ni", "9b", 0.1694, 0.8306, 0.1413], ["Ni", "18c", 0.0443, 0.3774, 0.3173], ["Al", "3a", 0, 0, 0.7411]], "relaxed_in": "r²SCAN", "starting_structure": "a calculated one from the Alexandria database"}, "values": {"mean_charges_e": {"La": 1.47, "Ni": -0.3, "Al": 1.88}, "charges_of_unlike_sites_e": {"Ni1": -0.36, "Ni2": -0.38, "Ni3": -0.37, "Ni4": -0.26, "Ni5": -0.24}, "mean_basin_volumes_Å3": {"La": 19.0, "Ni": 12.5, "Al": 6.1}}, "ground_state": {"method": "r²SCAN", "program": "our DFT code", "energy_above_hull_meV_per_atom": 39, "magnetic_order": "ferromagnetic"}, "run_times": {"this_property": ["Our DFT code, r²SCAN single point with Bader charges (19 atoms, 400 k-points, spin-polarised): 91 s on 16 vCPUs (AMD EPYC)."]}}